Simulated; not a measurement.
{"formula": "Pb4ZrTi3O12", "space_group": "I4mm", "property": "spontaneous polarisation and its reversal", "method": {"name": "r²SCAN, by the Berry phase along a path from a relaxed non-polar structure, at 0 K", "program": "The DFT code, with our own scripts for that structure, the path, the branch and the barrier", "known_error": "In our tests on 22 ferroelectric phases, the polarisation at 0 K was typically 28% from the one measured at finite temperature and usually too high, by half or more in all five with barriers under 5 meV per atom. At worst it was 6.6 times the measured one in SrBi₂Ta₂O₉ and 3.5 times in Sn₂P₂S₆, or 1.9 and 2.3 times other published values, which we took up only after seeing those misses. No measurement tests the barrier or the field."}, "notes": ["The polarisation is the change from the reference, a non-polar structure halfway to the reversed crystal, on the one branch that the Berry phase follows over 7 points of a path from there to the crystal, which are interpolated and not relaxed. It is the charge that this route carries, and one that moves other atoms, or turns whole molecules, can give another size or the opposite sign.", "The reference was relaxed with its symmetry held, and is given with its own axes, origin and order of sites.", "The shifts of the crystal's sites run from the reference to the crystal, and are measured from the mean of the O atoms.", "The reference is the top of the path. Another route could be easier.", "The ideal field comes from the path's steepest slope of the energy against the polarisation, with the whole crystal turning over at once. Real crystals switch at far lower fields, by moving the walls between domains, if they don't break down first.", "Where a cation has a lone pair, as Pb, Bi and Sn can, r²SCAN can greatly overstate the polar distortion, as it did in PbTiO₃ and Sn₂P₂S₆.", "The values leave out spin–orbit coupling.", "The remaining notes are on the crystal's structure and ground state.", "The gap in r²SCAN is typically 20 to 30% too narrow, by our tests."], "caution": "Some of these results are doubtful; see the notes after them.", "structure": {"cell": {"a": 7.869, "c": 8.669}, "sites": [["Pb", "8c", 0.241, 0.241, 0], ["Zr", "2a", 0, 0, 0.2853], ["Ti", "2a", 0, 0, 0.7703], ["Ti", "4b", 0, 0.5, 0.2744], ["O", "2a", 0, 0, 0.0594], ["O", "2a", 0, 0, 0.5675], ["O", "4b", 0, 0.5, 0.0734], ["O", "8d", 0.2482, 0, 0.8185], ["O", "8d", 0.2601, 0, 0.3261]], "relaxed_in": "r²SCAN", "starting_structure": "an ordered model of a disordered alloy, made by putting other elements into a structure from the Materials Project or the Crystallography Open Database and relaxing it with the learned potential PET-OMat"}, "values": {"spontaneous_polarisation_μC_per_cm2": 100, "switching_barrier_upper_bound_meV_per_atom": 35.1, "polar_well_depth_upper_bound_meV_per_atom": 35.1, "ideal_switching_field_upper_bound_MV_per_cm": 6.4, "its_components_along_the_axes_μC_per_cm2": {"c": -100}, "quanta_between_branches_μC_per_cm2": {"c": 51.8}, "shifts_along_the_polarisation_Å": {"Pb": 0.62, "Zr": 0.31, "Ti1": 0.44, "Ti2": 0.4, "O1": 0.03, "O2": 0.1, "O3": -0.02, "O4": 0.02, "O5": -0.04}, "reference_band_gap_eV": 2.33, "reference_energy_above_the_crystal_meV_per_atom": 35.1, "reference_structure": {"space_group": "Im-3m", "cell": {"a": 7.983}, "sites": [["Pb", "8c", 0.25, 0.25, 0.25], ["Zr", "2a", 0, 0, 0], ["Ti", "6b", 0, 0.5, 0.5], ["O", "12d", 0.25, 0, 0.5], ["O", "12e", 0.2585, 0, 0]]}}, "ground_state": {"method": "r²SCAN", "program": "dft", "energy_above_hull_meV_per_atom": 17, "magnetic_order": "none"}, "notes_on_the_results": {"notes": ["The path has a gap at every point that was calculated.", "The search went on to far references, which take a large shear, or a shift of over 1.2 Å for some atom or 0.56 Å as a root mean square, but any that DFT was given couldn't be relaxed, or changed too far as it relaxed."]}, "run_times": {"this_property": ["r²SCAN relaxation, 2 runs (20 atoms, 32 k-points): 15 s (4 steps) and 17 s (6 steps) on 4 vCPUs (AMD EPYC).", "r²SCAN relaxation, 5 runs (20 atoms): from 8 s (36 k-points, 2 steps) to 22 s (32 k-points, 21 steps) on 16 vCPUs (AMD EPYC), summing to 68 s.", "r²SCAN single point (20 atoms, 6×6×6 k-mesh): 11 s on 4 vCPUs (AMD EPYC).", "r²SCAN single point (20 atoms, 120 k-points): 11 s on 16 vCPUs (AMD EPYC).", "r²SCAN single point with band energies, 2 runs (20 atoms, 32 k-points): 7 s (bands at 2 k-points) and 11 s (bands at 19 k-points) on 4 vCPUs (AMD EPYC).", "r²SCAN single point with Berry-phase polarisation, 7 runs (20 atoms, 5×5×5 k-mesh): 42 to 74 s each on 4 vCPUs (AMD EPYC), summing to 7.7 min.", "The learned potential PET-OMat, screening of polarisation-switching paths (20 atoms, 2 paths): 31 s on 4 vCPUs (Intel Xeon).", "Together these used 58 vCPU-minutes."]}}